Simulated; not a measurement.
{"formula": "ScMo2", "space_group": "P6_3/mmc", "property": "Bader charges", "method": {"name": "r²SCAN, with Bader's analysis of the density", "program": "our DFT code", "known_error": "In our tests on over 100 crystals, our DFT code's and VASP's mean charges of an element differed by 0.01 e in the median, and by about 0.3 e at most, in perchlorates, where our DFT code's match a calculation with all the electrons."}, "notes": ["A Bader charge is not an oxidation state: in a salt it's usually smaller, and in an alloy it also counts how the atoms share the space.", "Our own script averages the atoms' charges, and gives any maximum of the density on a bond between two like atoms of a non-metal or metalloid to those atoms.", "Electrons between the atoms, as in an electride, count as an atom's unless the density has a maximum there."], "caution": "The crystal's structure or ground state is in some doubt; see the notes after the results.", "values": {"mean_charges_e": {"Sc": 1.51, "Mo": -0.75}, "mean_basin_volumes_Å3": {"Sc": 11.4, "Mo": 21.4}}, "structure": {"cell": {"a": 5.397, "c": 8.605}, "sites": [["Sc", "4f", "1/3", "2/3", 0.0619], ["Mo", "2a", 0, 0, 0], ["Mo", "6h", 0.829, 0.658, 0.25]], "relaxed_in": "r²SCAN", "starting_structure": "a calculated one from the Open Quantum Materials Database"}, "ground_state": {"method": "r²SCAN", "program": "our DFT code", "energy_above_hull_meV_per_atom": 37, "magnetic_order": "none"}, "notes_on_the_results": {"notes": ["The remaining notes are on the crystal's structure and ground state.", "Another structure of this formula, one from OQMD in space group Fd-3m, lies 15 meV per atom below the crystal."]}, "run_times": {"this_property": ["Our DFT code, r²SCAN single point with Bader charges (12 atoms, 486 k-points): 27 s on 4 vCPUs (AMD EPYC)."]}}